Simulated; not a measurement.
{"formula": "LaPt2GeSi", "space_group": "P4/nmm", "property": "plasma frequency and Fermi velocity", "method": {"name": "r²SCAN", "program": "The DFT code and BoltzTraP2 26.3.1", "known_error": "In our tests on 28 metals, its plasma frequencies missed the measured ones by 13% in the median and were mostly too high, most of all in the magnets Fe and FeSn, at 1.7 and 2.6 times the measured."}, "notes": ["BoltzTraP2 interpolated the bands from 680 irreducible k-points. The sums over the Fermi surface are at 300 K, without spin–orbit coupling. The plasma frequency is Drude's, unscreened. All electrons are taken to have one mean free path λ, which isn't calculated. Correlations that make electrons heavier are left out."], "structure": {"origin_choice": 2, "cell": {"a": 4.361, "c": 9.918}, "sites": [["La", "2c", 0.25, 0.25, 0.2536], ["Pt", "2a", 0.75, 0.25, 0], ["Pt", "2c", 0.25, 0.25, 0.6331], ["Ge", "2b", 0.75, 0.25, 0.5], ["Si", "2c", 0.25, 0.25, 0.8765]], "relaxed_in": "r²SCAN", "starting_structure": "a calculated one from the Open Quantum Materials Database"}, "values": {"plasma_frequency_eV": 4.59, "rms_fermi_velocity_1e5_m_per_s": 5.44, "resistivity_times_mean_free_path_1e-16_ohm_m2": 13.5, "lowest_plasma_frequency_eV": 1.79, "highest_plasma_frequency_eV": 5.48, "resistivity_times_mean_free_path_along_best_axis_1e-16_ohm_m2": 9.57, "resistivity_times_mean_free_path_along_worst_axis_1e-16_ohm_m2": 71.6}, "ground_state": {"method": "r²SCAN", "program": "dft", "energy_above_hull_meV_per_atom": 0, "magnetic_order": "none"}, "notes_on_the_results": {"notes": ["The plasma frequency is 5.48 eV in the ab plane and 1.79 along c, with a root mean square of 4.59. On their own k-mesh, these sums have 0.51 states per eV and atom at the Fermi level.", "The resistivity times λ is 9.57 × 10⁻¹⁶ Ω m² in the ab plane and 71.6 along c, with a harmonic mean of 13.5."]}, "run_times": {"this_property": ["r²SCAN single point with band energies (10 atoms, 256 k-points, bands at 50 k-points): 15 s on 4 vCPUs (AMD EPYC).", "r²SCAN single point with band energies, 6 runs (10 atoms, 256 k-points): from 9 s (bands at 126 k-points) to 20 s (bands at 680 k-points) on 16 vCPUs (AMD EPYC), summing to 83 s.", "BoltzTraP2, band interpolation and Boltzmann transport, 4 runs (10 atoms): from 4 s (6 bands, 50 irreducible k-points) to 10 s (7 bands, 680 irreducible k-points) on 4 vCPUs (AMD EPYC), summing to 25 s.", "Together these used 25 vCPU-minutes."]}}